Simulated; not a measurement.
{"material": "amorphous Sn₄₀Zn₂₉Al₁₈Ga₁₃ oxide", "nominal_atomic_percent": {"Al": 7.05, "Ga": 5.09, "O": 60.86, "Sn": 15.66, "Zn": 11.35}, "how_its_cells_were_made": "The learned potential PET-MAD-S 1.6 cooled 6 melts of about 99 atoms (starting temperature 3200 to 4200 K) at 70 to 91 K/ps, with its pressure corrected to DFT's, to 45% of their starting temperature, and then to 300 K in a few ps. VASP, in r²SCAN+rVV10 without spin, then relaxed each glass's atoms and volume at 0 K. Springs kept the hot anions from pairing. So fast a quench leaves more disorder than a real glass has, and the composition may really crystallise or unmix.", "cells": 6, "density": {"method": "The volume that VASP's r²SCAN+rVV10 gave after the learned potential's quench.", "known_error": "It was 4% from the measured density (root mean square) in 45 oxide glasses and dense films.", "g_per_cm3": 5.67}, "thermal_conductivity": {"method": "Calculated by the harmonic theory of Allen and Feldman, in r²SCAN+rVV10 without spin, by our plane-wave PAW DFT code. That relaxed each cell's atoms again at its volume, to 0.003 eV/Å, and found its force constants by perturbation theory, at 500 eV and Γ. They were interpolated to 4×4×4 wavevectors, with the long-ranged forces of the Born charges. A mode's diffusivity sums its couplings to the others by the heat flux, and we gave that sum's delta function a Gaussian's standard deviation of 1.1 to 1.2 meV, which is four spacings of the lower half of the modes. The modes have Bose–Einstein statistics, and the structure is frozen at every temperature. Anharmonicity, the long free paths of sound waves, any electrons' heat and a film's interfaces are left out.", "known_error": "It usually reads low, and it failed its check on films. For about 55 bulk oxide glasses at room temperature, it gave a median 0.8 of the measured value, and 0.65 to 1.1 for eight in ten. About a quarter of those were measured as diffusivities, which we multiplied by our own heat capacities. For 19 oxide and nitride films the median was 0.8 too, but that range was 0.5 to 1.6, and it predicted the changes between one laboratory's films no better than assuming none. In–Zn and In–Ga–Zn oxides read 0.45 to 0.75, and no oxide of Hf or Zr could be checked. Other temperatures are nearly unchecked, and the cold values can be much lower still, as Si₃N₄'s was at 100 K.", "numerical_tests": "In tests on three to fourteen oxide cells each, other k-points, a higher cutoff or HSE06 moved the value at 300 K by under 2%. Twice the atoms moved Al₂O₃'s by 2%, and SiO₂'s by −1 ± 8%. VASP's force constants, with our own sum, agreed within 3% in two cells.", "cautions": ["Some of these results are doubtful; see the notes after them."], "at_300_k_w_per_m_k": 0.813, "its_standard_error_over_the_cells": 0.02, "by_cell_at_300_k_w_per_m_k": {"1": 0.752, "2": 0.792, "3": 0.874, "4": 0.836, "5": 0.766, "6": 0.857}, "thermal_diffusivity_at_300_k_mm2_per_s": 0.318, "by_temperature_w_per_m_k": {"100 K": 0.434, "150 K": 0.583, "200 K": 0.687, "250 K": 0.761, "300 K": 0.813, "400 K": 0.878, "500 K": 0.913, "600 K": 0.935}, "notes_on_the_results": {"cautions": ["In cell 6, some interpolated modes away from Γ are imaginary, and are left out."]}}, "minimum_thermal_conductivity": {"method": "Cahill and Pohl's formula, for comparison, with the speeds of sound from Voigt's averages of VASP's r²SCAN+rVV10 elastic constants. For those a learned potential proposed how the ions follow a strain.", "known_error": "For about 75 oxides and nitrides, the value at 300 K was a median 1.0 times the measured one, and 0.7 to 1.6 for eight in ten. Such cells' Young's moduli average about a fifth under the measured ones, so the speeds are probably a tenth low.", "longitudinal_and_transverse_speeds_km_per_s": [5.56, 2.86], "at_300_k_w_per_m_k": 1.0, "at_high_temperature_w_per_m_k": 1.2}, "thermodynamics": {"method": "Our harmonic sums over the same r²SCAN+rVV10 modes of our DFT code, at constant volume.", "known_error": "They weren't checked against measurements. They leave out anharmonicity, expansion, the glass transition and the configurational entropy.", "heat_capacity_j_per_g_k": {"100 K": 0.185, "150 K": 0.278, "200 K": 0.352, "250 K": 0.409, "300 K": 0.451, "400 K": 0.505, "500 K": 0.536, "600 K": 0.555}, "vibrational_entropy_at_300_k_j_per_k_and_mole_of_atoms": 19.3, "zero_point_energy_mev_per_atom": 70.4}, "vibrations": {"method": "Our sums over the same harmonic r²SCAN+rVV10 modes and Allen–Feldman diffusivities of our DFT code, with the cells pooled. A participation ratio is 1 where all atoms share a mode's energy equally.", "known_error": "They weren't checked against measurements. In four cells of various glasses, VASP's wavenumbers agreed within about 5 cm⁻¹ (root mean square). So small a cell describes the lowest band poorly, and overstates a localised mode's participation ratio.", "columns": ["per cent of the modes", "their mean diffusivity in mm²/s", "per cent of the conductivity at 300 K", "their mean participation ratio at Γ", "per cent of the infrared intensity at Γ, by the Born charges of every cell"], "by_wavenumber_per_cm": {"0 to 50": [1.4, 1.037, 6.0, 0.13, 0.2], "50 to 100": [6.8, 0.522, 14.9, 0.25, 1.0], "100 to 150": [10.0, 0.415, 17.1, 0.3, 2.0], "150 to 200": [9.4, 0.378, 14.2, 0.36, 3.5], "200 to 250": [8.5, 0.326, 10.7, 0.39, 5.5], "250 to 300": [7.7, 0.275, 7.8, 0.4, 6.0], "300 to 350": [6.6, 0.235, 5.4, 0.36, 7.0], "350 to 400": [6.2, 0.21, 4.2, 0.31, 6.7], "400 to 450": [5.8, 0.219, 3.9, 0.28, 10.5], "450 to 500": [6.0, 0.226, 3.8, 0.27, 10.8], "500 to 550": [6.1, 0.223, 3.5, 0.27, 10.9], "550 to 600": [5.5, 0.23, 2.9, 0.25, 10.0], "600 to 650": [5.4, 0.209, 2.4, 0.22, 7.3], "650 to 700": [4.5, 0.194, 1.7, 0.18, 6.5], "700 to 750": [4.0, 0.141, 0.9, 0.13, 3.8], "750 to 800": [3.2, 0.113, 0.5, 0.1, 3.7], "800 to 850": [1.5, 0.074, 0.1, 0.06, 1.9], "850 to 900": [0.9, 0.055, 0.1, 0.04, 1.8], "900 to 950": [0.3, 0.029, 0.0, 0.03, 0.7], "950 to 1000": [0.1, 0.012, 0.0, 0.02, 0.1]}}, "dielectric_response": {"method": "Perturbation theory in r²SCAN+rVV10 by our DFT code, on a shifted 2×2×2 mesh, with the ions' part from the harmonic modes at Γ. One soft mode can dominate that part in a cell, so these are medians over every cell.", "known_error": "These weren't themselves checked against measurements. In 356 oxide cells both constants were a median 2% above those of a method in VASP, whose static constant erred by about 25% against measured oxides. That one was 1.6 to 1.8 times too high for five of nine films with much La or Zr, and only 0.4 to 0.6 of the four highest measured constants, those of Nb₂O₅, SrTa₂O₆, LaLuO₃ and a bismuth borate.", "electronic_dielectric_constant": 3.85, "static_dielectric_constant": 13.3, "mean_born_charges_e": {"Al": 2.92, "Ga": 2.98, "O": -2.01, "Sn": 3.98, "Zn": 2.17}}, "run_times": ["r²SCAN+rVV10 relaxation, perturbation theory with a field and Allen–Feldman sums in our DFT code, 6 runs (97 to 102 atoms): 504 to 697 s each on 16 vCPUs (AMD EPYC)."]}